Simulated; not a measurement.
{"formula": "Ra4CaS5", "space_group": "R-3m", "property": "relaxed structure and formation energy", "method": {"name": "r²SCAN+rVV10", "program": "dft", "known_error": "On compounds with a large volume per atom in our tests, it missed measured formation enthalpies by 0.06 eV per atom and volumes by 1.7% on average."}, "notes": ["A learned potential took the relaxation's first steps, and DFT finished it. No distortion of lower symmetry was looked for, except any that an order of spins or orbitals brings, so the crystal may be unstable against one.", "The values with spin–orbit coupling rest on a further run, with no atom moved. All the others leave it out.", "The hull is built from a list of measured and predicted phases of these elements, in the same method. Most of those were relaxed by a learned potential and then loosely by DFT, which in a few left the potential's cell as it was.", "A label such as Ra1 counts that element's sites, in the structure's order.", "The formation energy is relative to bcc Ra, fcc Ca and orthorhombic S₈.", "Our list of phases has no other structure of this formula, so none was compared.", "Nearly all the compounds of Ra from which the hull is built are copies of like elements' compounds, so a missing competing phase is likelier than usual.", "Radium has no stable isotope, so this crystal is radioactive.", "The gap in r²SCAN+rVV10 is typically 20 to 30% too narrow, by our tests."], "structure": {"cell": {"a": 4.517, "c": 55.854}, "sites": [["Ra", "6c", 0, 0, 0.2017], ["Ra", "6c", 0, 0, 0.3949], ["Ca", "3a", 0, 0, 0], ["S", "3b", 0, 0, 0.5], ["S", "6c", 0, 0, 0.0966], ["S", "6c", 0, 0, 0.3068]], "relaxed_in": "r²SCAN+rVV10", "before_relaxation": {"source": "a guess, made by putting other elements into another crystal's structure, with its cell estimated from like compounds, by learned potentials and a fit to DFT's volumes", "space_group": "R-3m", "cell": {"a": 4.539, "c": 55.687}, "sites": [["Ra", "6c", 0, 0, 0.2018], ["Ra", "6c", 0, 0, 0.3946], ["Ca", "3a", 0, 0, 0], ["S", "3b", 0, 0, 0.5], ["S", "6c", 0, 0, 0.0969], ["S", "6c", 0, 0, 0.307]]}}, "values": {"formation_energy_eV_per_atom": -2.277, "energy_above_hull_meV_per_atom": 51, "cohesive_energy_eV_per_atom": 4.71, "band_gap_eV": 2.55, "gap_is_direct": false, "least_direct_gap_eV": 2.7, "density_g_per_cm3": 5.57, "volume_Å3_per_atom": 32.9, "magnetic_order": "none", "formation_energy_with_spin_orbit_eV_per_atom": -2.278, "band_gap_with_spin_orbit_eV": 2.52, "least_direct_gap_with_spin_orbit_eV": 2.55, "dimensions_of_bonding": 3, "is_polar": false, "nearest_neighbours_Å": {"Ca–S": 3.0, "Ra–S": 3.26}, "neighbours": {"Ra1": "6 S at 3.26 Å [RaS₆ octahedron]", "Ra2": "6 S at 3.26 Å [RaS₆ octahedron]", "Ca": "6 S at 3.00 Å [CaS₆ octahedron, angles 82 to 98°]", "S1": "6 Ra at 3.26 Å", "S2": "6 Ra at 3.26 Å", "S3": "3 Ca at 3.00 Å and 3 Ra at 3.26 Å"}, "lowest_mixture_of_other_formulas": [{"formula": "RaS", "space_group": "Fm-3m", "share_of_atoms": 0.8, "formation_energy_eV_per_atom": -2.289, "structure_is_by_analogy": true}, {"formula": "CaS", "space_group": "Fm-3m", "share_of_atoms": 0.2, "formation_energy_eV_per_atom": -2.485, "structure_is_from": "the Materials Project"}], "energy_above_that_mixture_meV_per_atom": 51}, "notes_on_the_results": {"notes": ["Through its 6 S, Ra1 shares edges with 12 Ra, and corners with 6 Ra (Ra–S–Ra 180°). Through its 6 S, Ra2 shares edges with 9 Ra and 3 Ca, and corners with 3 Ra (Ra–S–Ra 180°) and 3 Ca. Through its 6 S, Ca shares edges with 6 Ra and 6 Ca, and corners with 6 Ra.", "The relaxed crystal is itself among the listed phases, one built by analogy with a form of Ba₄CaS₅.", "No moments survive from a start with parallel spins.", "The band gap is indirect, from Γ to the zone-boundary point k = (0, 0.5, 1). The least direct gap lies at the zone-boundary point k = (0, 0.5, 1). Here k is in the reciprocal axes of the conventional cell."]}, "run_times": {"relaxation_and_ground_state": ["The learned potential PET-MAD, first guess at the structure, which DFT may not use (10 atoms): 9 s on 4 vCPUs (AMD EPYC).", "r²SCAN+rVV10 single point, 3 runs (10 atoms): from 31 s (25 k-points) to 74 s (25 k-points, spin-polarised) on 4 vCPUs (Intel Xeon), summing to 2.4 min.", "r²SCAN+rVV10 relaxation (10 atoms, 25 k-points, 5 steps): 2.1 min on 4 vCPUs (Intel Xeon).", "r²SCAN+rVV10 single point with band energies, 2 runs (10 atoms, 25 k-points): 35 s (bands at 9 k-points) and 49 s (bands at 35 k-points) on 4 vCPUs (Intel Xeon).", "r²SCAN+rVV10+SOC single point with band energies (10 atoms, 25 k-points, bands at 10 k-points): 53 s on 16 vCPUs (Intel Xeon).", "Together these used 39 vCPU-minutes."]}}